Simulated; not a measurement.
{"reaction": "Mo(NEtMe)5 → MoH(NEtMe)4 + MeN=CHMe", "what": "β-Hydride elimination from NEtMe in pentakis(ethylmethylamido)molybdenum, in the gas", "ligands": {"NEtMe": "ethylmethylamido"}, "about": "Each species is calculated as one uncharged molecule in vacuum, in its lowest form found, whatever its form in a real solid, liquid or vapour. Molecules are chosen to fill series, and some have never been made.", "series": ["β-Hydride elimination from NEtMe in M(NEtMe)5, in the gas", "β-Hydride elimination from X in MoX5, in the gas"], "method": {"program": "The DFT code, in Gaussian basis sets, with all electrons and scalar relativity (X2C).", "structures": "Shapes, conformers and spins were searched with the learned potential OrbMol-v2. The lowest few of each spin were then relaxed in PBE0-D3(BJ), which also gave the harmonic vibrations. That used x2c-TZVPPall on C and H, and the energies' basis on other atoms.", "energies": "Single points on those structures, each with a search for lower electronic states, in x2c-TZVPPall (quadruple zeta from K on) with added diffuse functions, and with no counterpoise correction. Open shells are unrestricted, and so is a singlet where that lowers it. Each species has the spin that is lowest in ωB97M-V, which is the main method. ωB97M(2) is a double hybrid. Its second-order term can fail badly for a partly filled d shell, above all in the first row.", "thermal_terms": "An ideal gas at 1 bar, of rigid rotors with PBE0-D3(BJ)'s unscaled harmonic vibrations. The entropy of modes under about 100 cm⁻¹ is damped by Grimme's formula. Only one conformer counts, so entropies and free energies of floppy molecules are rough. All the methods share these terms, and the spin–orbit shift.", "charges_and_bond_orders": "Intrinsic charges and spin populations come from the DFT code's own form of intrinsic atomic orbitals, and bond orders are Wiberg–Mayer indices in similar orbitals.", "spin_orbit_coupling": "Its shift is that of self-consistent two-component PBE0, in a triple-zeta basis with spin–orbit core potentials on heavy atoms. A light degenerate radical has its first-order lowering instead, and a free F, Cl or Br atom has its hydride's shift plus that lowering (an atom's from the DFT code's built-in PBE atom)."}, "check_against_measurements": "This kind of step is unchecked, as the check had no such case. On 16 measured enthalpies of reductive elimination (of H2, CH4, SiH4 or a halogen, mostly from groups 13 and 14), ωB97M-V is off by a mean of 11 kJ/mol (3.7%), and passes the marks that were set beforehand.", "check_of_the_search": "Of 139 random reactions that were searched again, with 2.5 times the effort and other random starts, 0 of 263 species and 2 of 32 saddles came out over 4 kJ/mol lower. The largest fall in a barrier was 41 kJ/mol (13%). The reaction enthalpies moved by a mean of 0.1 kJ/mol (0.04%). That leaves out 1 whose repeat hadn't ended.", "products_less_reactants": {"enthalpy_at_298_K_kJ_per_mol": {"ωB97M-V": 92.5, "PBE0-D3(BJ)": 102.4, "r²SCAN-D4": 103.4, "ωB97M(2)": 101.6}, "agreement": "The 4 values agree on its sign. They span 11 kJ/mol, or 12% of ωB97M-V's.", "its_parts_kJ_per_mol": {"ωB97M-V electronic energy": 108.6, "spin–orbit shift": 0.0, "PBE0-D3(BJ) zero-point energy": -17.7, "heating to 298 K": 1.6}, "PBE0-D3(BJ)_entropy_at_298_K_J_per_mol_K": 201, "ωB97M-V_Gibbs_energy_at_1_bar_kJ_per_mol": {"298 K": 33, "500 K": -8, "700 K": -48}, "D3(BJ)_dispersion's_part_of_PBE0's_value_kJ_per_mol": 40.1}, "barrier": {"path": "One step, in the reactant's spin, in which a hydrogen moves from the ligand's β carbon to the centre, through a four-membered ring. No other mechanism was searched, and one may be faster.", "search": "It's the lowest found in 48 tries with the learned potential OrbMol-v2, refined in PBE0-D3(BJ). Only the potential's own saddle, which lies close by, was followed downhill to both sides.", "check_against_measurements": "This reaction counts as unchecked, as the check had too few cases like it. A check on 9 measured activation energies (of β-hydride elimination from alkyls of B, Al and Ga, and of the decay of SiH4, Si2H6 and GeH4) missed its marks, as only 5 gave a saddle in PBE0. With ωB97M-V added for such saddles, 9 of the same cases give one, and ωB97M-V is off by a mean of 10 kJ/mol (6.3%), and most on Si2H6, whose saddle lies under its products. Its changes between like molecules are 83% off, and too few are clear for a verdict.", "from_the_separate_reactants_to_the_saddle_without_tunnelling": {"enthalpy_at_298_K_kJ_per_mol": {"ωB97M-V": 115.8, "PBE0-D3(BJ)": 127.5, "r²SCAN-D4": 109.1, "ωB97M(2)": 111.9}, "agreement": "The 4 values agree on its sign. They span 18 kJ/mol, or 16% of ωB97M-V's.", "its_parts_kJ_per_mol": {"ωB97M-V electronic energy": 128.3, "spin–orbit shift": 0.1, "PBE0-D3(BJ) zero-point energy": -10.0, "heating to 298 K": -2.5}, "PBE0-D3(BJ)_entropy_at_298_K_J_per_mol_K": -20, "ωB97M-V_Gibbs_energy_at_1_bar_kJ_per_mol": {"298 K": 122, "500 K": 124, "700 K": 126}, "D3(BJ)_dispersion's_part_of_PBE0's_value_kJ_per_mol": 5.1}, "saddle_in_PBE0-D3(BJ)": {"imaginary_wavenumber_cm⁻¹": 310, "breaking": [{"bond": "C–H", "length_Å": 1.797, "order": 0.23}, {"bond": "Mo–N", "length_Å": 2.398, "order": 0.29}], "forming": [{"bond": "Mo–H", "length_Å": 1.806, "order": 0.49}], "moving_hydrogen's_intrinsic_charge_e": -0.23, "centre's_intrinsic_charge_e": 1.33, "atoms_Å": "Mo 0.000 0.000 0.000; C -4.251 0.330 0.163; C -2.924 1.076 0.067; N -1.879 0.347 -0.613; C -2.226 0.084 -1.991; H -4.709 0.180 -0.815; H -4.119 -0.650 0.625; H -4.954 0.902 0.772; H -3.114 2.030 -0.455; H -2.569 1.333 1.065; H -2.551 0.994 -2.518; H -3.046 -0.640 -2.066; H -1.377 -0.333 -2.529; C 0.208 1.914 -3.729; C 0.155 2.199 -2.232; N 0.821 1.205 -1.410; C 2.252 1.298 -1.592; H -0.376 2.663 -4.269; H -0.208 0.932 -3.957; H 1.225 1.950 -4.122; H 0.603 3.191 -2.063; H -0.884 2.273 -1.920; H 2.635 2.278 -1.265; H 2.766 0.531 -1.016; H 2.548 1.186 -2.643; C -1.511 -3.225 -1.138; C -0.136 -2.972 -0.538; N 0.425 -1.680 -0.911; C 1.147 -1.801 -2.159; H -2.225 -2.498 -0.750; H -1.860 -4.228 -0.878; H -1.500 -3.146 -2.227; H -0.217 -3.024 0.545; H 0.557 -3.761 -0.859; H 0.514 -2.253 -2.935; H 2.023 -2.450 -2.040; H 1.472 -0.831 -2.518; C 2.073 2.592 1.974; C 0.893 1.677 1.891; N -0.257 1.967 1.348; C -0.386 3.259 0.711; H 2.280 3.090 1.028; H 1.864 3.367 2.719; H 2.960 2.046 2.289; H 1.570 0.441 0.776; H 0.885 0.861 2.603; H 0.433 3.507 0.031; H -0.437 4.043 1.474; H -1.314 3.291 0.144; C -1.543 -0.145 3.728; C -1.565 -0.999 2.467; N -0.340 -0.998 1.696; C 0.727 -1.695 2.374; H -1.378 0.902 3.470; H -0.761 -0.464 4.420; H -2.497 -0.226 4.253; H -1.799 -2.039 2.746; H -2.374 -0.664 1.823; H 1.535 -1.924 1.679; H 0.367 -2.637 2.810; H 1.164 -1.118 3.203"}}, "rates": {"method": "Transition-state theory for this one path, with no tunnelling or recrossing. It's capped where the step or its reverse would outrun the collisions of hard spheres 5 Å across. It's the forward rate alone, in the high-pressure limit, so a small molecule at a reactor's pressure can be far slower, and a surface far faster. The rates aren't checked against measurements, and an error of 10 kJ/mol changes one 8-fold at 300 °C. The methods share their entropies, whose error can be tenfold too, and isn't in the spread.", "200 °C": {"log10_of_the_rate_per_s": {"ωB97M-V": -0.7, "PBE0-D3(BJ)": -2.0, "r²SCAN-D4": 0.1, "ωB97M(2)": -0.2}, "spread_across_methods_in_powers_of_ten": 2.0, "in_ωB97M-V": {"set_by": "the saddle", "ΔH_kJ_per_mol": 115, "log10_of_the_prefactor_of_exp(−ΔH/RT)_per_s": 12.0}}, "300 °C": {"log10_of_the_rate_per_s": {"ωB97M-V": 1.7, "PBE0-D3(BJ)": 0.6, "r²SCAN-D4": 2.3, "ωB97M(2)": 2.1}, "spread_across_methods_in_powers_of_ten": 1.7, "in_ωB97M-V": {"set_by": "the saddle", "ΔH_kJ_per_mol": 115, "log10_of_the_prefactor_of_exp(−ΔH/RT)_per_s": 12.2}}, "400 °C": {"log10_of_the_rate_per_s": {"ωB97M-V": 3.4, "PBE0-D3(BJ)": 2.5, "r²SCAN-D4": 3.9, "ωB97M(2)": 3.7}, "spread_across_methods_in_powers_of_ten": 1.4, "in_ωB97M-V": {"set_by": "the saddle", "ΔH_kJ_per_mol": 115, "log10_of_the_prefactor_of_exp(−ΔH/RT)_per_s": 12.3}}}, "species": [{"species": "Mo(NEtMe)5", "name": "pentakis(ethylmethylamido)molybdenum", "formula": "C15H40MoN5", "spin": "doublet", "⟨S²⟩_in_ωB97M-V": 0.758, "starts_relaxed": {"by the learned potential": 84, "by DFT, until clearly higher": 3}, "in_PBE0-D3(BJ)": {"bonds_to_the_centre": [{"ligand": "NEtMe", "count": 1, "distances_Å": {"Mo–N": 1.973}, "bond_order": 0.91, "relaxed_force_constant_N_per_m": 285, "ligand's_intrinsic_charge_e": -0.28}, {"ligand": "NEtMe", "count": 2, "distances_Å": {"Mo–N": 1.946}, "bond_order": 0.96, "relaxed_force_constant_N_per_m": 285, "ligand's_intrinsic_charge_e": -0.21}, {"ligand": "NEtMe", "count": 1, "distances_Å": {"Mo–N": 2.117}, "bond_order": 0.7, "relaxed_force_constant_N_per_m": 179, "ligand's_intrinsic_charge_e": -0.42}, {"ligand": "NEtMe", "count": 1, "distances_Å": {"Mo–N": 2.002}, "bond_order": 0.87, "relaxed_force_constant_N_per_m": 261, "ligand's_intrinsic_charge_e": -0.29}], "angles_degrees": {"N–Mo–N": [86, 87, 91, 93, 97, 115, 117, 127, 176]}, "centre's_charge_e": {"intrinsic": 1.4, "Bader": 2.22}, "centre's_intrinsic_spin_population": 0.82, "dipole_moment_D": 1.55, "highest_filled_level_eV": -4.29, "orbital_gap_eV": 2.9, "zero_point_energy_kJ_per_mol": 1452.0, "entropy_at_298_K_J_per_mol_K": 793, "strongest_harmonic_infrared_bands_[cm⁻¹,km/mol]": [[1017, 460], [2946, 183], [2973, 252], [2988, 229], [3047, 173]], "atoms_Å": "Mo 0.000 0.000 0.000; C -3.722 -0.870 0.768; C -2.968 0.344 0.240; N -1.866 0.005 -0.641; C -2.327 -0.513 -1.907; H -4.167 -1.458 -0.036; H -3.049 -1.522 1.328; H -4.528 -0.555 1.434; H -3.675 1.002 -0.288; H -2.584 0.912 1.087; H -3.055 0.181 -2.349; H -2.819 -1.489 -1.822; H -1.502 -0.618 -2.605; C 3.933 0.714 -0.243; C 2.848 -0.049 -0.986; N 1.566 0.614 -0.979; C 1.469 1.758 -1.845; H 4.877 0.166 -0.286; H 3.661 0.847 0.806; H 4.105 1.702 -0.675; H 3.171 -0.221 -2.023; H 2.719 -1.035 -0.536; H 1.742 1.499 -2.877; H 0.450 2.147 -1.862; H 2.122 2.580 -1.522; C 1.773 -3.040 -2.614; C 0.730 -1.941 -2.429; N 0.227 -1.802 -1.087; C -0.550 -2.957 -0.717; H 2.634 -2.877 -1.962; H 2.128 -3.060 -3.648; H 1.364 -4.026 -2.389; H 1.156 -0.989 -2.750; H -0.098 -2.157 -3.131; H 0.058 -3.857 -0.541; H -1.276 -3.227 -1.501; H -1.115 -2.770 0.197; C 1.619 3.241 1.621; C 0.572 2.200 1.997; N -0.274 1.765 0.903; C -1.100 2.844 0.417; H 2.249 2.873 0.811; H 1.167 4.182 1.303; H 2.258 3.457 2.480; H 1.086 1.326 2.401; H -0.055 2.606 2.807; H -0.504 3.665 0.000; H -1.713 3.276 1.222; H -1.762 2.490 -0.371; C 2.421 -1.943 2.570; C 1.174 -2.213 1.741; N 0.327 -1.040 1.606; C -0.420 -0.779 2.821; H 2.183 -1.629 3.588; H 3.025 -1.161 2.107; H 3.028 -2.848 2.639; H 1.464 -2.532 0.742; H 0.600 -3.032 2.197; H -1.040 0.108 2.714; H 0.242 -0.626 3.681; H -1.073 -1.629 3.058"}}, {"species": "MoH(NEtMe)4", "name": "tetrakis(ethylmethylamido)hydridomolybdenum", "formula": "C12H33MoN4", "spin": "doublet", "⟨S²⟩_in_ωB97M-V": 0.756, "starts_relaxed": {"by the learned potential": 56, "by DFT, until clearly higher": 3}, "in_PBE0-D3(BJ)": {"bonds_to_the_centre": [{"ligand": "H", "count": 1, "distances_Å": {"Mo–H": 1.699}, "bond_order": 0.77, "relaxed_force_constant_N_per_m": 187, "ligand's_intrinsic_charge_e": -0.23}, {"ligand": "NEtMe", "count": 2, "distances_Å": {"Mo–N": 1.983}, "bond_order": 0.93, "relaxed_force_constant_N_per_m": 264, "ligand's_intrinsic_charge_e": -0.27}, {"ligand": "NEtMe", "count": 1, "distances_Å": {"Mo–N": 2.001}, "bond_order": 0.85, "relaxed_force_constant_N_per_m": 248, "ligand's_intrinsic_charge_e": -0.32}, {"ligand": "NEtMe", "count": 1, "distances_Å": {"Mo–N": 1.924}, "bond_order": 1.02, "relaxed_force_constant_N_per_m": 360, "ligand's_intrinsic_charge_e": -0.19}], "angles_degrees": {"H–Mo–N": [77, 78, 107, 137], "N–Mo–N": [90, 92, 103, 107, 116, 145]}, "centre's_charge_e": {"intrinsic": 1.26, "Bader": 2.06}, "centre's_intrinsic_spin_population": 0.9, "dipole_moment_D": 1.35, "highest_filled_level_eV": -4.36, "orbital_gap_eV": 3.4, "zero_point_energy_kJ_per_mol": 1181.4, "entropy_at_298_K_J_per_mol_K": 699, "strongest_harmonic_infrared_bands_[cm⁻¹,km/mol]": [[1019, 338], [1865, 220], [2956, 149], [2983, 160], [2999, 333]], "atoms_Å": "Mo 0.000 0.000 0.000; H -1.151 0.033 -1.249; C -3.343 -1.871 -0.410; C -1.912 -2.294 -0.700; N -0.952 -1.724 0.232; C -0.862 -2.539 1.427; H -3.438 -0.789 -0.528; H -3.640 -2.131 0.608; H -4.042 -2.354 -1.096; H -1.840 -3.390 -0.659; H -1.648 -1.995 -1.715; H -1.826 -2.655 1.941; H -0.151 -2.113 2.130; H -0.519 -3.549 1.163; C 2.012 0.203 3.435; C 1.129 1.056 2.535; N 0.012 0.332 1.974; C -1.086 0.187 2.888; H 2.451 -0.620 2.870; H 1.443 -0.220 4.265; H 2.823 0.800 3.859; H 0.774 1.928 3.110; H 1.737 1.462 1.718; H -1.930 -0.304 2.403; H -1.435 1.167 3.250; H -0.827 -0.407 3.776; C 2.941 -2.381 0.331; C 2.129 -1.916 -0.867; N 1.677 -0.534 -0.777; C 2.719 0.427 -1.078; H 3.289 -3.405 0.181; H 2.328 -2.357 1.234; H 3.817 -1.753 0.497; H 1.254 -2.555 -0.983; H 2.728 -2.016 -1.782; H 3.123 0.244 -2.081; H 3.551 0.368 -0.366; H 2.322 1.440 -1.045; C -2.310 2.889 0.620; C -0.787 2.914 0.596; N -0.202 1.948 -0.316; C -0.279 2.423 -1.684; H -2.697 3.649 1.302; H -2.736 3.077 -0.366; H -2.666 1.914 0.959; H -0.448 3.918 0.307; H -0.415 2.732 1.601; H 0.256 3.378 -1.778; H 0.183 1.709 -2.365; H -1.309 2.582 -2.025"}}, {"species": "MeN=CHMe", "name": "N-methylethanimine", "formula": "C3H7N", "smiles": "CC=NC", "spin": "singlet"}], "run_times": ["search over shapes, conformers and spins, with the learned potential OrbMol-v2, 3 runs (11 to 61 atoms): 27 to 3,115 s each on 4 vCPUs (AMD EPYC).", "PBE0-D3(BJ) relaxations and vibrations, in the DFT code, 2 runs (50 to 61 atoms): 1,722 to 4,207 s each on 32 vCPUs (AMD EPYC).", "single points in four functionals, with PBE0's charges and bond orders, in the DFT code, 3 runs (50 to 61 atoms): 579 to 1,013 s each on 32 vCPUs (AMD EPYC).", "PBE0-D3(BJ) relaxations and vibrations, in the DFT code (11 atoms): 15 s on 4 vCPUs (AMD EPYC).", "single points in four functionals, with PBE0's charges and bond orders, in the DFT code (11 atoms): 34 s on 4 vCPUs (AMD EPYC).", "PBE0 single points without and with spin–orbit coupling, in the DFT code, 2 runs (61 atoms): 441 to 517 s each on 32 vCPUs (AMD EPYC).", "PBE0 single points without and with spin–orbit coupling, in the DFT code (50 atoms): 502 s on 16 vCPUs (AMD EPYC).", "PBE0 single points without and with spin–orbit coupling, in the DFT code (11 atoms): 4 s on 4 vCPUs (AMD EPYC).", "search for the saddle point, with the learned potential OrbMol-v2 (61 atoms): 9,857 s on 4 vCPUs (AMD EPYC).", "PBE0-D3(BJ) saddle search and vibrations, in the DFT code (61 atoms): 1,961 s on 32 vCPUs (AMD EPYC)."]}